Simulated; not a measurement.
{"formula": "ScZrCS", "space_group": "P-6m2", "property": "Bader charges", "method": {"name": "r²SCAN, with Bader's analysis of the density", "program": "our DFT code", "known_error": "In our tests on over 100 crystals, our DFT code's and VASP's mean charges of an element differed by 0.01 e in the median, and by about 0.3 e at most, in perchlorates, where our DFT code's match a calculation with all the electrons."}, "notes": ["A Bader charge is not an oxidation state: in a salt it's usually smaller, and in an alloy it also counts how the atoms share the space.", "Our own script averages the atoms' charges, and gives any maximum of the density on a bond between two like atoms of a non-metal or metalloid to those atoms.", "Electrons between the atoms, as in an electride, count as an atom's unless the density has a maximum there."], "structure": {"cell": {"a": 3.431, "c": 12.078}, "sites": [["Sc", "2g", 0, 0, 0.3559], ["Zr", "2h", "1/3", "2/3", 0.1518], ["C", "2i", "2/3", "1/3", 0.2497], ["S", "1a", 0, 0, 0], ["S", "1d", "1/3", "2/3", 0.5]], "relaxed_in": "r²SCAN", "starting_structure": "a calculated one from the Open Quantum Materials Database"}, "values": {"mean_charges_e": {"Sc": 1.72, "Zr": 1.88, "C": -2.19, "S": -1.41}, "mean_basin_volumes_Å3": {"Sc": 9.8, "Zr": 12.6, "C": 16.6, "S": 22.5}}, "ground_state": {"method": "r²SCAN", "program": "our DFT code", "energy_above_hull_meV_per_atom": 44, "magnetic_order": "none"}, "run_times": {"this_property": ["Our DFT code, r²SCAN single point with Bader charges (8 atoms, 900 k-points): 25 s on 4 vCPUs (Intel Xeon)."]}}